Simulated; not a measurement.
{"formula": "LaCoAl4", "space_group": "Pmma", "property": "electric field gradients and quadrupole couplings", "method": {"name": "r²SCAN", "program": "dft", "known_error": "In our tests on 74 crystals, 83 quadrupole couplings of various elements lay typically 10% from the measured ones, and within 25% four times in five, though small ones can be far off."}, "notes": ["The gradients are for atoms at rest. Vzz is the tensor's principal value of largest size. A coupling is the size of eQVzz/h, for the isotope's tabulated quadrupole moment Q (Stone, IAEA, INDC(NDS)-0833, 2021). A site's number counts its element's sites in the structure's order."], "caution": "Some of these results are doubtful; see the notes after them.", "structure": {"cell": {"a": 7.667, "b": 4.038, "c": 7.01}, "sites": [["La", "2e", 0.25, 0, 0.3898], ["Co", "2e", 0.25, 0, 0.8208], ["Al", "2a", 0, 0, 0], ["Al", "2f", 0.25, 0.5, 0.0451], ["Al", "4j", 0.0719, 0.5, 0.7144]], "relaxed_in": "r²SCAN", "starting_structure": "a measured one from the Crystallography Open Database"}, "values": {"sites": {"La": {"Vzz_1e21_V_per_m2": 6.8, "asymmetry": 0.59, "isotope": "139La", "quadrupole_coupling_size_MHz": 33.9, "highest_NQR_line_MHz": 6.99}, "Co": {"Vzz_1e21_V_per_m2": -1.69, "asymmetry": 0.21, "isotope": "59Co", "quadrupole_coupling_size_MHz": 17.1, "highest_NQR_line_MHz": 3.65}, "Al1": {"Vzz_1e21_V_per_m2": -4.86, "asymmetry": 0.02, "Vzz_axis": "towards a neighbouring Co", "isotope": "27Al", "quadrupole_coupling_size_MHz": 17.2, "highest_NQR_line_MHz": 5.17}, "Al2": {"Vzz_1e21_V_per_m2": 1.71, "asymmetry": 0.12, "Vzz_axis": "along a", "isotope": "27Al", "quadrupole_coupling_size_MHz": 6.07, "highest_NQR_line_MHz": 1.81}, "Al3": {"Vzz_1e21_V_per_m2": 1.74, "asymmetry": 0.77, "Vzz_axis": "at 82° to its shortest bond (to Co)", "isotope": "27Al", "quadrupole_coupling_size_MHz": 6.18, "highest_NQR_line_MHz": 1.7}}}, "ground_state": {"method": "r²SCAN", "program": "dft", "energy_above_hull_meV_per_atom": 0, "magnetic_order": "none"}, "notes_on_the_results": {"notes": ["By Löwdin's projections, Al1's p orbital along the axis of Vzz holds 0.84 electrons, and the two across it 0.66 each on average; Al2's p orbital along the axis of Vzz holds 0.68 electrons, and the two across it 0.78 each on average; Al3's p orbital along the axis of Vzz holds 0.69 electrons, and the two across it 0.77 each on average. These counts move charge from anions to cations, so they compare only between sites with like neighbours, and to about 0.03 electron. So small an imbalance says little about the gradient.", "At La and Co, a coarser mesh of k-points may change the gradient by up to a quarter, or by 0.04 × 10²¹ V/m² where it is small."]}, "run_times": {"this_property": ["r²SCAN single point with electric field gradients (12 atoms, 896 k-points): 15 s on 16 vCPUs (Intel Xeon).", "r²SCAN single point with electric field gradients (12 atoms, 384 k-points): 13 s on 4 vCPUs (AMD EPYC).", "r²SCAN single point (12 atoms, 384 k-points): 20 s on 4 vCPUs (AMD EPYC).", "Together these used 6.2 vCPU-minutes."]}}